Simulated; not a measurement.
{"formula": "TiTaGeC", "space_group": "P6_3mc", "property": "surface energy and work function", "of": {"face": "(1 0 -1 0)", "termination": "Ge (out of TiTaGe), with TiTa (out of TiTaGe) at 0.90 Å and 2 C at 1.80 Å beneath it as cut"}, "method": {"name": "r²SCAN on a slab", "program": "dft", "known_error": "In our r²SCAN tests, work functions were 0.2 eV too low on average and up to 0.7 (37 faces of 16 crystals), and five elements' mean surface energies within 21% of measurement; compounds' are untested."}, "notes": ["The surface stress is rough: in our test on one face of a metal, it went from 0.8 to 1.9 N/m with the mesh and the thickness.", "The cut isn't flat, but goes round some atoms.", "The cut breaks 9.9 Ta–Ta (3.12 Å), 9.9 Ti–Ta (2.98 Å), 9.9 Ti–Ti (3.12 Å), 4.9 Ta–C (2.18 Å), 4.9 Ta–Ge (2.76 Å), 4.9 Ti–C (2.13 Å) and 4.9 Ti–Ge (2.71 Å) bonds per nm², for the two new faces together.", "The slab is bare and stoichiometric. A learned potential (PET-OMat) chose its cut and starting positions, from which r²SCAN relaxed it. A reconstruction may have been missed, and no other thickness was tried.", "The values leave out spin–orbit coupling."], "values": {"surface_energy_J_per_m2": 1.79, "work_function_eV": 3.88, "tensile_surface_stress_averaged_over_directions_N_per_m": 3.1, "outer_atoms_move_out_from_slab_middle_A": {"Ge": 0.0}}, "structure": {"cell": {"a": 3.117, "c": 12.985}, "sites": [["Ti", "2b", "1/3", "2/3", 0], ["Ta", "2b", "1/3", "2/3", 0.317], ["Ge", "2b", "1/3", "2/3", 0.6561], ["C", "2a", 0, 0, 0.4123]], "relaxed_in": "r²SCAN", "starting_structure": "a calculated one from the Open Quantum Materials Database", "slab": {"atoms": 32, "thickness_A": 10.8, "surface_cell": {"a": 3.12, "b": 12.99, "gamma": 90.0}}}, "ground_state": {"method": "r²SCAN", "program": "dft", "energy_above_hull_meV_per_atom": 2, "magnetic_order": "none"}, "run_times": {"this_property": ["The learned potential PET-OMat, first guess at the structure, which DFT may not use (8 atoms): 7 s on 4 vCPUs (Intel Xeon).", "The learned potential PET-OMat, screening and relaxations of candidate slabs, 3 runs (at most 112 atoms): from 42 s (1 face) to 3.1 min (13 faces) on 16 vCPUs (AMD EPYC), summing to 4.7 min.", "r²SCAN relaxation in a fixed cell (8 atoms, 144 k-points, cell with vacuum, 4 steps): 33 s on 4 vCPUs (Intel Xeon).", "r²SCAN relaxation in a fixed cell, 2 runs (32 atoms, 36 k-points, cell with vacuum, 6 steps): 56 to 71 s each on 16 vCPUs.", "r²SCAN single point, 4 runs (8 atoms): from 25 s (324 k-points, cell with vacuum) to 3.0 min (2,250 k-points) on 4 vCPUs (Intel Xeon), summing to 5.9 min.", "r²SCAN single point, 2 runs (32 atoms, 90 k-points, cell with vacuum): 44 s to 2.0 min each on 16 vCPUs (AMD EPYC).", "Together these used 3.0 vCPU-hours.", "These runs were for 3 cuts of its faces together."]}}